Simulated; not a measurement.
{"formula": "C22H24N4O4Zn", "space_group": "P-1", "property": "orbital make-up of the electronic states", "method": {"name": "r²SCAN+rVV10, with Löwdin's projections of the states", "program": "our DFT code", "known_error": "In our tests on 61 crystals, our DFT code and VASP agreed within 0.05 eV on a centre and 1 point on a share nine times in ten, but another choice of orbitals often changes a share by 10 to 60% of itself, and typically moves a centre by 0.1 eV, or by 0.3 for an early metal's d and 0.7 for a metal's p."}, "notes": ["Our DFT code projects the states on free atoms' orbitals, made orthogonal by Löwdin's method, and our own script averages over energy, so counts and shares are approximate.", "A shell's centre is the mean energy of the middle 80% of its filled states, over all its element's atoms, and its marks are the means around their 10% and 90% points. Its count includes its share of the bonds, so a formally empty shell has one too.", "What a shell has below the lowest energy that is counted, as in the 2s bands of N, O and F, is left out, so its count can be short.", "In our tests against measurement (in arXiv:1505.05245 and arXiv:2007.11150), r²SCAN put the d states of Zn and Cd 1.6 to 3.2 eV too high.", "Energies are from the valence-band top, and states are counted down to −12 eV, or −17 for Zn 3d. A shell may have gaps between its marks, so its centre is a mean and needn't be a level. Weight in a distant band can pull a mark far out, and the centre too.", "The shares of the highest filled and the lowest empty state are means over any states that are degenerate with them. Those within 0.3 eV can differ, since a flatter band nearby can outweigh that state.", "The rest of the states lies in shells that aren't named, such as most elements' outer s, or in no orbital, as between the atoms. Most metals' empty p shells aren't projected on, so their neighbours' counts and shares take in part of that weight.", "The remaining notes are on the crystal's structure and ground state.", "The gap in r²SCAN+rVV10 is typically 20 to 30% too narrow, by our tests."], "structure": {"cell": {"a": 6.21, "b": 9.044, "c": 10.099, "alpha": 86.32, "beta": 70.27, "gamma": 87.69}, "sites": [["N", "2i", 0.0613, 0.5457, 0.443], ["N", "2i", 0.2826, 0.1242, 0.8405], ["H", "2i", 0.0217, 0.3844, 0.2403], ["H", "2i", 0.1126, 0.1223, 0.6976], ["H", "2i", 0.2138, 0.0746, 0.3872], ["H", "2i", 0.2437, 0.2703, 0.3548], ["H", "2i", 0.224, 0.4714, 0.8382], ["H", "2i", 0.2478, 0.5165, 1.0012], ["H", "2i", 0.2711, 0.573, 0.5603], ["H", "2i", 0.2275, 0.7055, 0.1987], ["H", "2i", 0.4464, 0.145, 0.2459], ["H", "2i", 0.3962, 0.2796, 0.5138], ["H", "2i", 0.4569, 0.5768, 0.8433], ["H", "2i", 0.4796, 0.1365, 0.9685], ["Zn", "1a", 0, 0, 0], ["C", "2i", -0.0045, 0.713, 0.812], ["C", "2i", 0.1276, 0.1592, 0.2087], ["C", "2i", 0.1433, 0.701, 0.8919], ["C", "2i", 0.2357, 0.6003, 0.4625], ["C", "2i", 0.2655, 0.1644, 0.3057], ["C", "2i", 0.2622, 0.1629, 0.7149], ["C", "2i", 0.2736, 0.5571, 0.8928], ["C", "2i", 0.3698, 0.7402, 0.2273], ["C", "2i", 0.3925, 0.6979, 0.3573], ["C", "2i", 0.4197, 0.2504, 0.6138], ["C", "2i", 0.4647, 0.1712, 0.8674], ["O", "2i", 0.1344, 0.037, 0.1527], ["O", "2i", 0.1815, 0.802, 0.9617]], "relaxed_in": "r²SCAN+rVV10", "starting_structure": "a measured one from the Crystallography Open Database"}, "values": {"filled_shells": {"N 2p": {"electrons_per_atom": 3.4, "centre_eV": -4.6, "lower_mark_eV": -9.5, "upper_mark_eV": -1.1}, "H 1s": {"electrons_per_atom": 0.7, "centre_eV": -5.69, "lower_mark_eV": -9.2, "upper_mark_eV": -3.4}, "Zn 3d": {"electrons_per_atom": 10.0, "centre_eV": -4.11, "lower_mark_eV": -5.5, "upper_mark_eV": -2.4}, "C 2p": {"electrons_per_atom": 2.7, "centre_eV": -5.26, "lower_mark_eV": -9.0, "upper_mark_eV": -1.6}, "O 2p": {"electrons_per_atom": 4.7, "centre_eV": -3.59, "lower_mark_eV": -7.6, "upper_mark_eV": -0.3}}, "shares_within_0.3_eV_of_the_valence_band_top_percent": {"O 2p": 51, "C 2p": 38, "Zn 3d": 7, "H 1s": 2, "N 2p": 1, "the rest": 2}, "shares_within_0.3_eV_of_the_conduction_band_bottom_percent": {"C 2p": 68, "N 2p": 29, "O 2p": 1, "the rest": 2}, "shares_of_the_highest_filled_state_percent": {"O 2p": 64, "C 2p": 20, "Zn 3d": 12, "H 1s": 1, "the rest": 3}, "shares_of_the_lowest_empty_state_percent": {"C 2p": 68, "N 2p": 29, "the rest": 3}}, "ground_state": {"method": "r²SCAN+rVV10", "program": "our DFT code", "energy_above_hull_meV_per_atom": 210, "magnetic_order": "none"}, "notes_on_the_results": {"notes": ["The remaining notes are on the crystal's structure and ground state.", "Its volume ends 6% smaller than in the measured structure from which it began. The calculation leaves out thermal and zero-point expansion."]}, "run_times": {"this_property": ["Our DFT code, r²SCAN+rVV10 single point with density of states (55 atoms, 45 k-points, 360-point k-mesh for the density of states): 4.8 min on 16 vCPUs (Intel Xeon)."]}}